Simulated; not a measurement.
{"formula": "LiGaUBr6", "space_group": "P-31c", "property": "effective masses", "method": {"name": "r²SCAN+U without spin–orbit coupling or phonons, as the bare bands' conductivity masses, averaged over each edge's carriers at 300 K", "program": "The DFT code and BoltzTraP2 26.3.1", "known_error": "We have no test on magnets or on bands as narrow as its electrons', whose masses depend strongly on the functional and the U, and whose real carriers often hop as small polarons."}, "notes": ["A carrier's mass is the harmonic mean over directions.", "The distance to the next band is the least at one k-point, among the states within 0.1 eV of the edge.", "The masses are averaged over magnetic domains.", "A density-of-states mass is that of one band with both spins which would hold as many carriers.", "The moments are held in their order, which a real crystal may have lost at 300 K. Another order, even of nearly the same energy, can halve or double a heavy mass.", "Values are capped at 50 mₑ. A heavier mass is only rough, and the interpolation's noise can make it far too light.", "These masses can depend strongly on the U, and with the same U two codes differed by a quarter in one of our tests. Real carriers in such a crystal may hop as small polarons, which are left out.", "In reality an actinide's 5f bands are much changed by spin–orbit coupling and by correlation, which are left out, so the figures for any edge that is made of them are only a rough guide.", "The remaining notes are on the crystal's structure and ground state.", "The ground state's moments on uranium are the spins alone, without the orbital moments that spin–orbit coupling brings. The real moments on uranium, and their order, may be quite different, or they may vanish.", "In our tests on UO₂, CeO₂ and CeF₃, the gap in r²SCAN+U was about 1 to 3 eV too narrow (against the measured gaps in Chen and Kaltsoyannis, J. Phys. Chem. C 126, 11426, 2022; Lukens et al., Chemical Science, 2023; and Itoh et al., Journal of Luminescence, 2009).", "r²SCAN+U can choose the wrong magnetic order, or give one to a crystal that really has none."], "caution": "Some of these results are doubtful; see the notes after them.", "structure": {"cell": {"a": 7.103, "c": 13.54}, "sites": [["Li", "2c", "1/3", "2/3", 0.25], ["Ga", "2b", 0, 0, 0], ["U", "2d", "2/3", "1/3", 0.25], ["Br", "12i", -0.0029, 0.3562, 0.6328]], "relaxed_in": "r²SCAN+U (U = 1 eV on uranium)", "starting_structure": "a calculated one from the Alexandria database"}, "values": {"electron_mass_mₑ": "over 50", "electron_masses_by_direction_mₑ": {"in the ab plane": "over 50", "along c": 45}, "electron_density_of_states_mass_mₑ": 13, "effective_density_of_conduction_states_at_300_K_per_cm3": 1.2e+21, "conduction_bottom_at": "M", "distance_to_the_next_conduction_band_of_its_spin_eV": 0.0, "distance_to_the_conduction_bottom_of_the_other_spin_eV": 1.09, "hole_mass_mₑ": 1.0, "hole_masses_by_direction_mₑ": {"in the ab plane": 1.1, "along c": 0.86}, "hole_density_of_states_mass_mₑ": 0.68, "effective_density_of_valence_states_at_300_K_per_cm3": 1.4e+19, "valence_top_at": "Γ", "distance_to_the_next_valence_band_of_its_spin_eV": 0.11, "distance_to_the_valence_top_of_the_other_spin_eV": 0.03}, "ground_state": {"method": "r²SCAN+U", "program": "dft", "energy_above_hull_meV_per_atom": 99, "magnetic_order": "ferromagnetic", "kind_of_order_is_decided_in_this_method": false}, "notes_on_the_results": {"notes": ["Electrons, whose edge lies at M: 93 mₑ in the ab plane and 44.8 along c, with a harmonic mean of 68. Their density-of-states mass, that of one band with both spins which would hold as many carriers as all their valleys do, is 13.5 mₑ. At the edge's own wavevector, the next band of its spin lies 0.06 eV higher. Among the states within 0.1 eV of the edge, that vertical distance falls to zero. The other spin's edge lies about 1.09 eV higher.", "The gap of these bands, 1.30 eV, is well under HSE06's, 2.32, so their edges may be other states than the real ones, or have other shapes.", "The remaining notes are on the crystal's structure and ground state.", "The magnetic order is undecided, since the lowest states are too close to rank with confidence. The spins lie 7.1 Å or more apart and hardly couple, so they would be paramagnetic at all but the lowest temperatures.", "An order of the f orbitals strains the crystal by up to 0.5% and shifts atoms by up to 0.08 Å, which is averaged out in the structure that is given."]}, "run_times": {"this_property": ["r²SCAN+U single point with band energies, 6 runs (18 atoms, 75 k-points, spin-polarised): from 79 s (bands at 34 k-points) to 4.2 min (bands at 320 k-points) on 16 vCPUs (Intel Xeon), summing to 16 min.", "BoltzTraP2, band interpolation and Boltzmann transport (18 atoms, 13 bands, 500 irreducible k-points): 21 s on 4 vCPUs (AMD EPYC).", "Together these used 4.3 vCPU-hours."]}}